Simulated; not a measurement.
{"formula": "Zr2Cu2In", "space_group": "P4_2/mnm", "property": "magnetic ground state among collinear orders", "method": {"name": "r²SCAN", "program": "dft", "known_error": "On metals with no moment on V to Ni or in an f shell in our tests, it told rightly whether a magnet has a net moment or is an antiferromagnet in 4 of 7, gave moments to 7 of 18 that have no magnetic order, and made weak magnets' moments several times too large. Its competing phases and elements may have used one too. Put on one zero, their energies agreed within 0.13 meV per atom in nine of ten, but about one magnetic run in fifty ended in another state."}, "notes": ["The moments are spins alone, and a site's is that within a sphere whose radius is about 0.4 of its atom's shortest bond.", "A label such as Zr1 counts that element's sites, in the structure's order."], "caution": "Some of these results are doubtful; see the notes after them.", "values": {"magnetic_order": "ferromagnetic", "kind_of_order_is_decided_in_this_method": false, "net_moment_μB_per_formula_unit": 0.8, "magnetisation_T": 0.1, "site_moments_μB": {"Zr1": 0.22, "Zr2": 0.15, "Cu": 0.06}, "spin_polarisation_at_fermi_level_percent": -10, "list_of_orders": [{"order": "parallel spins", "energy_meV_per_magnetic_atom": 0}, {"order": "spins opposed in none of the Zr1–Zr1 pairs at 3.09 Å, all of the Zr1–Zr2 pairs at 4.07 Å and half of the Zr1–Zr1 pairs at 5.17 Å", "energy_meV_per_magnetic_atom": 3.0}, {"order": "spins opposed in 1/4 of the Zr1–Zr1 pairs at 3.09 Å, all of the Zr1–Zr2 pairs at 4.07 Å and half of the Zr1–Zr1 pairs at 5.17 Å (0.2 μB on only 1/4 of the Zr)", "energy_meV_per_magnetic_atom": 7.2}]}, "structure": {"cell": {"a": 7.221, "c": 6.842}, "sites": [["Zr", "4f", 0.1512, 0.1512, 0], ["Zr", "4g", 0.3079, 0.6921, 0], ["Cu", "8j", 0.3772, 0.3772, 0.2019], ["In", "4d", 0, 0.5, 0.25]], "relaxed_in": "r²SCAN", "starting_structure": "a calculated one from the Open Quantum Materials Database"}, "ground_state": {"method": "r²SCAN", "program": "dft", "energy_above_hull_meV_per_atom": 0}, "notes_on_the_results": {"notes": ["By their coarse meshes of k-points, the list's energies can be several meV off.", "The polarisation is averaged over about 0.1 eV, and is negative since it favours the minority spin.", "The magnetic order is undecided, since the lowest states are too close to rank with confidence. One of them has opposed spins and no net moment, and the values are for another. DFT often gives a metal weak moments that the real one lacks, so this one's may not be real.", "This is the lowest state found from 13 collinear starts. The list's distances and energies, per Zr, are from rougher runs with fewer k-points, on the structure relaxed from parallel spins. With the two compared states relaxed and with the full k-points, the best other state lies 2.9 meV per Zr higher. The list leaves out further states, from +8.8 up."]}}